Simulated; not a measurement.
{"film": "amorphous In–Ga–Zn oxide (In:Ga:Zn = 1:3:2)", "defect": "an oxygen vacancy", "method": "Plane-wave PAW DFT in VASP 6.6.1, with the potentials In_d, Ga_d_GW, Zn, O and H, at 450 eV, in a periodic amorphous cell of about 72 metal atoms, made self-consistent at the one k-point (¼, ¼, ¼). Each run begins with a rough one in PBEsol, which in a charged cell gives a BRMIX warning, as it starts from neutral atoms. Every run is a single point at a structure that r²SCAN relaxed in our DFT code, in a cell that a learned potential had quenched. A defect's structure is a minimum from a search about one site. It needn't be the lowest there, nor its charge the stable one. The cell has one defect for about 100 O, and a uniform background cancels any charge. Its O are matched to the perfect film's by the least movement, which also names any vacant site, and a distance from the defect is from the nearest of that site and its H. The O K edge is the absorption of X-rays by one O's 1s electron, in the dipole approximation, as the mean of three polarisations. The cell is made self-consistent, without spin, with a whole 1s electron or half of one taken from that O and from the cell, in the meta-GGA r²SCAN or LAK. With that density held, the empty levels are found at four special k-points. A line's energy is its level, plus the cost in total energy of the whole hole in the same functional, plus one constant for each method, which puts crystalline ZnO's highest peak at 537.6 eV, the median of seven published spectra, which span 1.1 eV. Lines are Gaussians, 1 eV wide at half height, and there are no vibrations or excitations of a second electron. Everything is for 528 to 548 eV. The edge is where the cross-section first reaches 0.25 Mb, the mean energy is weighted by it, and a peak is a maximum that stands out by 3% of the highest. An initial-state shift is the depth of r²SCAN's 1s level with no hole, less the mean in the perfect cell. For that, the levels of the half of the atoms that lie furthest from the defect are aligned with the perfect cell's. The O is the hydroxyl's, or at a vacancy the one within 4 Å whose level the vacancy changes most, up or down. It's compared with the O at the same site of the perfect film. A film's spectrum would be the mean over all its O. The initial-state shifts aren't corrected for the charged defect's periodic images or background. In, Ga and Zn count as bonded to O within 2.65, 2.35 and 2.5 Å, and to H within 2.45, 2.2 and 2.25, and H to O within 1.3.", "film's_making": "The film is modelled by 8 cubic, periodic and stoichiometric cells of 168 atoms, with no surface and no hydrogen of their own. A learned potential cooled each from a melt, at 10 K/ps from 1,900 to 700 K, at no pressure. r²SCAN relaxed the cells to zero pressure, though a cube keeps a shear stress of about 1 GPa, and aged them: it put a vacancy (neutral, and +2) or a proton at each O, or a hydride beside each metal atom, relaxed, undid that and relaxed again, and kept any form that was over 0.04 eV lower with no O–O or metal–metal bond. A wider search can still find lower ones. A sputtered or ALD film isn't made so, and its structure may differ.", "known_errors": "At three sites in r²SCAN with a whole hole, a 3×3×3 mesh in place of the four k-points changed the cross-section by 1% on average, and moved the edge and peaks by at most 0.1 eV, though a faint peak can come or go. No larger cell was tried, and no second code has repeated a spectrum.", "lab_check": "Six measured peaks of crystalline β-Ga₂O₃, In₂O₃ and Mg(OH)₂ were compared with our nearest ones. On the scale that we had fixed beforehand, from the highest peaks of ZnO and MgO, r²SCAN's with a whole hole were 1.0 eV off on average, or 30% of the peaks' spacing, which misses our bar of 15%. That matched different peaks of MgO, so after seeing the spectra we set the scale here on ZnO alone. On it the miss is 0.5 eV (15%) with a whole hole in either functional, which is no fresh test. Half a hole does as well on the oxides, but gives no separate first peak in the hydroxide. The heights weren't checked, and we found no measured spectrum of a film like these or of a defect.", "series": "O K edges: oxygen vacancies in amorphous In–Ga–Zn oxide (In:Ga:Zn = 1:3:2)", "cell": {"name": "cell 8, site 94", "atoms_with_no_defect": "In12 Ga36 Zn24 O96", "side_Å": 12.84, "film's_density_g/cm³": 5.48}, "charge": "+2", "metals_about_the_vacant_site_in_the_perfect_film": "InGa2", "atoms_within_4_Å_of_the_defect_or_described_below,_by_their_numbers_in_this_cell,_xyz_in_Å": "the vacant site: 0.00 0.00 0.00; O 83: -1.73 0.56 0.21; In 1: -1.38 -0.29 -1.75; Ga 25: -0.84 2.18 0.66; O 164: -0.33 2.13 -1.47; O 161: -0.79 -1.63 1.95; Ga 47: -1.68 -0.01 2.25; O 152: -0.79 -2.37 -1.37; O 124: 0.41 -0.31 -2.82; Ga 43: 2.89 -0.38 0.09; O 79: 2.15 -1.95 -0.49; O 165: 2.49 0.55 1.62; O 106: 2.69 1.11 -0.91; Zn 56: 1.39 1.28 -2.39; Zn 49: -1.26 -2.84 0.55; O 132: -1.08 1.76 2.43; Zn 52: 1.24 -2.08 -2.25; O 92: 0.74 3.16 0.73; O 100: -3.49 -0.56 -1.27; Ga 30: -3.89 0.57 0.23; Ga 34: -1.98 2.93 -1.77; In 5: 2.91 2.60 0.79", "O": "atom 164", "is": "the most changed O within 4 Å", "neighbours_(and_how_many_O_each_metal_has)": "Ga at 1.87 Å (4 O), Zn at 2.13 Å (5 O), Ga at 2.19 Å (5 O), In at 2.26 Å (6 O)", "from_the_defect_Å": 2.6, "in_the_perfect_film": "Ga at 1.96 Å (5 O), Zn at 2.04 Å (5 O), In at 2.11 Å (6 O), Ga at 2.16 Å (5 O)", "moved_from_there_Å": 0.19, "initial-state_shift_in_r²SCAN_eV": 0.48, "of_which_the_change_from_the_perfect_film_eV": 0.62, "absorption_in_the_perfect_film": {"cross-section_in_Mb_at_every_0.5_eV_from_528_eV": {"r²SCAN, whole hole": "0.00 0.00 0.00 0.00 0.00 0.01 0.06 0.16 0.33 0.56 0.79 0.93 0.97 0.93 0.81 0.76 0.67 0.58 0.50 0.43 0.44 0.47 0.59 0.77 0.78 0.71 0.69 0.67 0.57 0.52 0.55 0.53 0.45 0.42 0.42 0.43 0.45 0.47 0.44 0.37 0.34", "r²SCAN, half a hole": "0.00 0.00 0.00 0.00 0.01 0.03 0.08 0.18 0.34 0.58 0.81 0.91 1.00 0.99 0.95 0.90 0.81 0.68 0.55 0.51 0.51 0.56 0.70 0.84 0.86 0.83 0.85 0.79 0.70 0.73 0.72 0.59 0.53 0.52 0.52 0.54 0.56 0.54 0.48 0.45 0.41", "LAK, whole hole": "0.00 0.00 0.00 0.00 0.00 0.02 0.07 0.18 0.35 0.55 0.76 0.87 0.92 0.88 0.77 0.74 0.65 0.56 0.48 0.42 0.42 0.45 0.56 0.73 0.74 0.67 0.65 0.64 0.56 0.52 0.55 0.53 0.45 0.42 0.41 0.43 0.45 0.46 0.41 0.36 0.34"}, "peaks_in_eV_(and_Mb)": {"r²SCAN, whole hole": "534.1 (0.97), 539.8 (0.80), 543.1 (0.56), 546.5 (0.47)", "r²SCAN, half a hole": "534.2 (1.01), 539.8 (0.86), 542.7 (0.75), 546.1 (0.56)", "LAK, whole hole": "534.1 (0.93), 539.7 (0.76), 543.1 (0.56), 546.4 (0.46)"}, "edge_eV": {"r²SCAN, whole hole": 531.78, "r²SCAN, half a hole": 531.73, "LAK, whole hole": 531.73}, "mean_energy_eV": {"r²SCAN, whole hole": 539.0, "r²SCAN, half a hole": 539.2, "LAK, whole hole": 539.01}}, "absorption_with_the_defect": {"cross-section_in_Mb_at_every_0.5_eV_from_528_eV": {"r²SCAN, whole hole": "0.00 0.00 0.00 0.00 0.00 0.01 0.04 0.12 0.31 0.72 1.16 1.23 0.98 0.81 0.71 0.68 0.57 0.48 0.53 0.55 0.46 0.44 0.53 0.65 0.74 0.77 0.76 0.67 0.59 0.60 0.66 0.60 0.47 0.39 0.35 0.35 0.38 0.39 0.35 0.32 0.30", "r²SCAN, half a hole": "0.00 0.00 0.00 0.00 0.00 0.01 0.05 0.14 0.30 0.59 1.02 1.33 1.30 1.06 0.88 0.74 0.61 0.62 0.65 0.56 0.48 0.52 0.62 0.74 0.84 0.91 0.87 0.75 0.72 0.83 0.87 0.76 0.60 0.49 0.46 0.48 0.48 0.44 0.40 0.37 0.34", "LAK, whole hole": "0.00 0.00 0.00 0.00 0.00 0.01 0.05 0.14 0.34 0.77 1.16 1.16 0.92 0.75 0.66 0.63 0.54 0.47 0.51 0.51 0.44 0.42 0.52 0.63 0.71 0.73 0.72 0.65 0.57 0.58 0.64 0.60 0.48 0.40 0.35 0.35 0.37 0.38 0.35 0.32 0.29"}, "peaks_in_eV_(and_Mb)": {"r²SCAN, whole hole": "533.3 (1.26), 537.3 (0.56), 540.7 (0.77), 543.0 (0.66), 546.4 (0.39)", "r²SCAN, half a hole": "533.7 (1.36), 536.9 (0.66), 540.6 (0.92), 542.8 (0.87)", "LAK, whole hole": "533.2 (1.22), 537.2 (0.52), 540.4 (0.73), 543.1 (0.64)"}, "edge_eV": {"r²SCAN, whole hole": 531.89, "r²SCAN, half a hole": 531.86, "LAK, whole hole": 531.83}, "mean_energy_eV": {"r²SCAN, whole hole": 538.75, "r²SCAN, half a hole": 538.99, "LAK, whole hole": 538.75}}, "change_from_the_perfect_film_eV": {"edge": {"r²SCAN, whole hole": 0.1, "r²SCAN, half a hole": 0.13, "LAK, whole hole": 0.1}, "mean energy": {"r²SCAN, whole hole": -0.25, "r²SCAN, half a hole": -0.21, "LAK, whole hole": -0.26}}, "run_times": ["r²SCAN ground state, with core levels and field gradients, in VASP, 2 runs (167 to 168 atoms): 801 to 898 s each on 16 vCPUs (AMD EPYC, Intel Xeon).", "r²SCAN single point with a core hole, and its absorption at that density, in VASP, 2 runs (167 to 168 atoms): 2,174 to 2,459 s each on 16 vCPUs (AMD EPYC, Intel Xeon).", "r²SCAN single point with half a core hole, and its absorption at that density, in VASP, 2 runs (167 to 168 atoms): 3,151 to 3,259 s each on 16 vCPUs (AMD EPYC, Intel Xeon).", "LAK single point with a core hole, and its absorption at that density, in VASP, 2 runs (167 to 168 atoms): 3,170 to 3,681 s each on 16 vCPUs (AMD EPYC).", "LAK ground state, with core levels and field gradients, in VASP, 2 runs (167 to 168 atoms): 727 to 837 s each on 16 vCPUs (AMD EPYC, Intel Xeon)."]}